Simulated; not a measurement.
{"formula": "CuAuGa2O4", "space_group": "P-6m2", "property": "point defect", "of": {"defect": "Mg on Ga's site"}, "method": {"name": "r²SCAN supercell at one k-point, searched from several starting structures in PBEsol, relaxed in VASP, given its energies by single points in our DFT code, corrected for its size, and set against HSE06's band edges", "program": "VASP 6.6.1 for the supercells' structures, with our DFT code for their energies, our DFT code for the band edges and the permittivity, and pydefect 0.10.1 for the correction", "known_error": "Twenty-four acceptors' levels were 0.26 eV from measured ones on average, and mostly too deep; formation energies were 0.5 eV off for Schottky and Frenkel pairs, nearly all in halides, and a like calculation of neutral oxygen vacancies was 0.8 eV off. All those tests but the oxygen vacancies' had VASP's energies for the supercells, and not our DFT code's. The cells weren't relaxed again in our DFT code, which would usually change the energies only slightly."}, "notes": ["Charges from +1 to −1 were calculated, in a supercell of 96 atoms whose images lie 10.3 Å apart. There, at one mean-value k-point, away from Γ, VASP relaxed eight defect structures with PBEsol, and then, with r²SCAN, the best at each charge that the defect held. A relaxation stops, often at its first step in the second functional, once it is predicted to gain under 4 meV more in the first or 8 meV in the second, and that gain is counted. One that runs out of steps may have up to 50 meV left. The size correction (after Kumagai and Oba) uses a static permittivity of 8.1 to 12.3 by axis.", "Only the nearest neighbours are listed, so longer bonds may be left out.", "The remaining notes are on the crystal's structure and ground state.", "r²SCAN binds monovalent Cu in oxides too weakly against divalent Cu and the metal, by about 0.1 eV for each Cu atom in our test against measurement. So it makes Cu₂O unstable against CuO and Cu, though the real one is stable.", "r²SCAN puts Cu's and Ag's filled d levels too high, so such a compound's gap is typically 0.8 to 1.5 eV too narrow, and can close."], "caution": "Some of these results are doubtful; see the notes after them.", "structure": {"cell": {"a": 2.986, "c": 11.879}, "sites": [["Cu", "1a", 0, 0, 0], ["Au", "1d", "1/3", "2/3", 0.5], ["Ga", "2i", "2/3", "1/3", 0.2402], ["O", "2g", 0, 0, 0.1556], ["O", "2h", "1/3", "2/3", 0.3236]], "relaxed_in": "r²SCAN", "starting_structure": "a calculated one from the Open Quantum Materials Database"}, "values": {"host_band_gap_eV": 1.49, "stable_charges": [0, -1], "transition_levels": [{"charges": "0/-1", "above_valence_band_eV": 0.06, "below_conduction_band_eV": 1.43, "kind": "shallow acceptor"}], "formation_energy_with_fermi_level_at_valence_band_top_eV": {"0": 0.51, "-1": 0.57}, "formation_energy_with_fermi_level_in_mid_gap_eV": -0.18, "growth_for_these_energies": {"favours_the_defect": "most", "chemical_potentials_from_elements_at_0_K_eV": {"Mg": -5.21, "Ga": -3.57}, "in_equilibrium_with": ["the phases into which the crystal would decompose, in its place", "O₂ gas at 1000 K and 1 bar", "solid Ga₂O₃ from the Materials Project", "solid MgGa₂O₄ from OQMD"]}}, "ground_state": {"method": "r²SCAN", "program": "our DFT code", "energy_above_hull_meV_per_atom": 77, "magnetic_order": "none"}, "notes_on_the_results": {"notes": ["Aligned by the mean electrostatic potential, HSE06's valence-band top lies 0.51 eV below r²SCAN's, and its conduction-band bottom 0.31 eV above r²SCAN's, whose gap is 0.67 eV with the supercell's settings. These values leave out spin–orbit coupling, which narrows the ground state's gap by 0.09 eV. Unless it is said below, a deep level stays put while those edges move, so its depth changes by that edge's shift.", "The formation energies and levels are from single points in our DFT code with r²SCAN, at the same k-point, on the structures that VASP relaxed: the perfect cell's and the defect's at a charge of −1. The elements' energies are our DFT code's too, as the chemical potentials are. The structures, the spins, the orbitals that decide which states count and the band masses are VASP's. So are r²SCAN's own gap and band edges above.", "The level (0/−1) is shallow: no deeper state of its hole was found by a search that began in PBEsol, and a hydrogen-like model with a calculated band mass of 0.49 free-electron masses binds it by roughly 0.058 eV.", "At a charge of −1, it has 6 O at 2.06 Å, where Ga had 6 O at 1.99 Å.", "These energies put the crystal 77 meV per atom above its competing phases of other formulas, so it is taken as level with them, which narrows the chemical potentials' range or fixes them.", "O₂ is taken as no richer than at 1000 K and 1 bar, and all else is at 0 K. With the Fermi level less than 0.92 eV below the conduction-band bottom its energy is below zero, so it would form until it had pushed the Fermi level back. No growth is in equilibrium with so unstable a crystal. Its own atoms' chemical potentials are on average 0.08 eV higher than those that are used, and one element's may be many times that, which would shift the formation energies, but not the levels."]}, "run_times": {"this_property": ["Our DFT code, r²SCAN single point (8 atoms, 128 k-points): 10 s on 4 vCPUs (Intel Xeon).", "Our DFT code, HSE06 single point with band energies (8 atoms, 243 k-points, bands at 2 k-points): 48 s on 16 vCPUs (Intel Xeon).", "Our DFT code, r²SCAN single point with band energies (8 atoms, 300 k-points, bands at 4 k-points): 9 s on 4 vCPUs (Intel Xeon).", "Our DFT code, r²SCAN DFPT Γ-point phonons, permittivity and Born charges with their ground state (8 atoms, 243 k-points, further k-points of its own for the field's response): 52 s on 16 vCPUs (Intel Xeon).", "pydefect, finite-size charge corrections, 7 runs: 2 to 3 s each on 4 vCPUs (Intel Xeon), summing to 16 s.", "Our DFT code, r²SCAN single point, 2 runs (96 atoms, 1 k-point): 50 s and 54 s (charged cell) on 4 vCPUs (Intel Xeon).", "Its runs, timed or not, include those on the perfect crystal, and any on an element, but not those behind its hull of competing phases."]}}